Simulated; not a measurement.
{"formula": "Rb2Hg3S4", "space_group": "Ibam", "property": "point defect", "of": {"defect": "Hg vacancy", "site": ["Hg", "8g", 0, 0.3435, 0.25]}, "method": {"name": "r²SCAN+rVV10 supercell at one k-point, searched from several starting structures in PBEsol, corrected for its size, and set against HSE06's band edges", "program": "VASP 6.6.1, with our DFT code for the band edges and the permittivity, and pydefect 0.10.1 for the correction"}, "notes": ["Charges from +4 to −2 were calculated, in a supercell of 54 atoms whose images lie 11.3 Å apart. There, at one mean-value k-point, away from Γ, VASP relaxed 29 defect structures with PBEsol, and then, with r²SCAN+rVV10, the best at each charge that the defect held. A relaxation stops, often at its first step in the second functional, once it is predicted to gain under 4 meV more in the first or 8 meV in the second, and that gain is counted. One that runs out of steps may have up to 50 meV left. The size correction (after Kumagai and Oba) uses a static permittivity of 9 to 28 by axis. Of two sites it is on the one that is lowest at a charge of −2, by 0.25 eV in PBEsol. Its other charges were started only there, and on another site its levels may differ.", "The remaining notes are on the crystal's structure and ground state.", "The gap in r²SCAN+rVV10 is typically 20 to 30% too narrow, by our tests."], "caution": "Some of these results are doubtful; see the notes after them.", "structure": {"cell": {"a": 6.2, "b": 11.28, "c": 14.029}, "sites": [["Rb", "8j", 0.2379, 0.3797, 0], ["Hg", "4a", 0, 0, 0.25], ["Hg", "8g", 0, 0.3435, 0.25], ["S", "16k", 0.2256, 0.1316, 0.1354]], "relaxed_in": "r²SCAN+rVV10", "starting_structure": "a calculated one from the Open Quantum Materials Database"}, "values": {"host_band_gap_eV": 2.73, "stable_charges": [3, 2, 0, -2], "further_charges_may_be_stable": true, "transition_levels": [{"charges": "+3/+2", "above_valence_band_eV": 0.22, "below_conduction_band_eV": 2.51}, {"charges": "+2/0", "above_valence_band_eV": 0.91, "below_conduction_band_eV": 1.82}, {"charges": "0/-2", "above_valence_band_eV": 1.45, "below_conduction_band_eV": 1.28}], "formation_energy_with_fermi_level_at_valence_band_top_eV": {"+3": -1.1, "+2": -0.89, "+1": 0.26, "0": 0.93, "-2": 3.83}, "formation_energy_with_fermi_level_in_mid_gap_eV": 0.93, "growth_for_these_energies": {"favours_the_defect": "most", "chemical_potentials_from_elements_at_0_K_eV": {"Hg": -0.46}, "in_equilibrium_with": ["solid Rb₂S₅ from the Materials Project", "solid Rb₂S₃ from the Materials Project"]}, "opposite_growth": {"chemical_potentials_from_elements_at_0_K_eV": {"Hg": 0.0}, "in_equilibrium_with": ["elemental Hg"], "adds_to_formation_energy_eV": 0.46}, "unpaired_electrons": {"+3": 1, "+2": 0, "0": 0, "-2": 0}, "capture_of_a_carrier": {"charge_before": 2, "captures": "electron", "zero_phonon_line_eV": 1.58, "relaxation_energy_eV": 1.51, "mean_phonon_energy_meV": 15, "huang_rhys_factor": 99.7, "classical_barrier_to_nonradiative_capture_eV": 0.0, "emission_peak_if_radiative_eV": null, "emission_width_at_300_K_eV": null}}, "ground_state": {"method": "r²SCAN+rVV10", "program": "our DFT code", "energy_above_hull_meV_per_atom": 0, "magnetic_order": "none"}, "notes_on_the_results": {"notes": ["Aligned by the mean electrostatic potential, HSE06's valence-band top lies 0.39 eV below r²SCAN+rVV10's, and its conduction-band bottom 0.24 eV above r²SCAN+rVV10's, whose gap is 2.11 eV with the supercell's settings. These values leave out spin–orbit coupling, which hardly changes the ground state's gap. Unless it is said below, a deep level stays put while those edges move, so its depth changes by that edge's shift.", "The level (+2/0) takes more than one electron at once (negative U), and there the charge +1 lies 0.24 eV higher. The level (0/−2) takes more than one electron at once (negative U), and there the charge −1 lies 0.49 eV higher with its hole self-trapped (and its self-interaction taken out).", "At a charge of −2, its 2 nearest S (at first 2.36 Å away) move about 0.1 Å outwards. At a charge of 0, one S atom nearby moves 1.3 Å towards the site, and then has 1 S at 2.08 Å, while one other S atom moves 1.3 Å towards the site. At a charge of +2, one S atom nearby moves 2.2 Å, into the empty site, and then has 2 S at 2.05 to 2.10 Å. At a charge of +3, with one unpaired electron and 61% of the atoms' spin on two S, one S atom nearby moves 2.4 Å, into the empty site, and then has 2 S at 1.98 to 2.05 Å.", "At a charge of +2 the defect can capture an electron from the conduction-band bottom, which frees 1.58 eV. The atoms then move, by 16.7 amu^½ Å in mass-weighted distance, and give 1.51 eV to phonons, so the emission peaks at 0.07 eV. Of that relaxation, 0.23 eV is the correction for the cell's size, mostly for the ions' polarisation beyond it. The motion and its forces are only those within the cell. By the forces that set off that motion, the phonons' mean energy is 15 meV, and so the Huang–Rhys factor is 100. That makes the band 0.36 eV wide at half its height in the cold, and 0.67 eV at 300 K. The two states' parabolas cross 0.00 eV up, which is the classical barrier to capture without light. Any error in HSE06's gap passes into these energies. This capture is at the level (+2/+1), 1.15 eV above the valence-band top and 1.58 eV below the conduction-band bottom. That isn't among the levels above, since the state at a charge of +1 misses being stable by 0.24 eV where it comes nearest. In that state, with one unpaired electron and 80% of the atoms' spin on two S, one S atom nearby moves 1.4 Å towards the site, and then has 1 S at 1.98 Å, while one other S atom moves 1.4 Å towards the site. Stiff modes rule the phonons' mean energy, so the Huang–Rhys factor is a lower bound. By these energies so much of what the capture frees goes to phonons that it would hardly give light, so its peak and width are only for information. In our tests in GaN, this method's emission peaks were 0.15 to 0.9 eV too low.", "At a charge of 0 or above, the vacancy's holes can bond the anions around it in many ways. So further starting structures brought those anions together, or moved one towards the empty site. The most promising new structures, if any, were also relaxed in r²SCAN+rVV10, and count where it finds them clearly lower. A still lower one isn't ruled out. That near the valence-band top, and at so high a charge, (+3/+2) may not lie in the gap at all, given the error of the correction for the cell's size.", "With the Fermi level at the valence-band top, S on Hg's site and a distant vacancy of S together cost 0.5 eV less, so there this vacancy may turn into such a pair.", "With the Fermi level at the valence-band top, the formation energy is 2.87 eV at a charge of −1. By these runs that charge is never stable.", "With the Fermi level less than 0.44 eV above the valence-band top, or less than 0.81 eV below the conduction-band bottom, its energy is below zero, so it would form until it had pushed the Fermi level back.", "The level (+3/+2) lies inside r²SCAN's own valence band, and would leave the gap if it moved with that edge to HSE06's. By this method, the last hole at a charge of +3 is bound hardly more deeply, if at all, than one that traps itself in the perfect crystal, which gains perhaps 0.24 eV with its self-interaction avoided. So it may belong or pass to the host, and that charge may not be stable. Only the nearest neighbours are listed, so longer bonds may be left out. HSE06 often makes so wide a gap too narrow, by a few tenths of an eV or, in the widest, by over 2 eV, so levels may lie further from one edge or both than is given, and one just inside the true gap may be missed. The edges' error also passes into the formation energies of charged states, and of those with a shallow or localised carrier."], "on_the_method": {"known_error": "This sort of defect wasn't checked systematically, but donors' levels deeper than 0.1 eV were 0.4 eV from measured ones on average, and anion vacancies' 0.6 eV; formation energies were 0.5 eV off for Schottky and Frenkel pairs, nearly all in halides, and a like calculation of neutral oxygen vacancies was 0.8 eV off."}}, "run_times": {"this_property": ["Our DFT code, r²SCAN single point, 2 runs (18 atoms): 13 s (24 k-points) and 29 s (80 k-points) on 4 vCPUs (Intel Xeon).", "Our DFT code, r²SCAN single point with band energies, 2 runs (18 atoms, 24 k-points): 11 s (bands at 33 k-points) and 16 s (bands at 59 k-points) on 16 vCPUs (Intel Xeon).", "Our DFT code, r²SCAN single point with band energies (18 atoms, 45 k-points, bands at 4 k-points): 19 s on 4 vCPUs (Intel Xeon).", "Our DFT code, HSE06 single point with band energies (18 atoms, 24 k-points, bands at 2 k-points): 3.3 min on 16 vCPUs (Intel Xeon).", "Our DFT code, r²SCAN DFPT Γ-point phonons, permittivity and Born charges with their ground state (18 atoms, 45 k-points, further k-points of its own for the field's response): 2.4 min on 16 vCPUs (Intel Xeon).", "pydefect, finite-size charge corrections, 39 runs: 2 to 4 s each on 4 vCPUs, summing to 1.7 min.", "Its runs, timed or not, include those on the perfect crystal, and any on an element, but not those behind its hull of competing phases."]}}